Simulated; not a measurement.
{"formula": "Ti3SiC2", "space_group": "P6_3/mmc", "property": "the elastic constants, and the bulk, shear and Young's moduli", "method": {"name": "small strains, starting from the crystal as relaxed in PBEsol", "program": "our DFT code", "run_in": "PBEsol", "as_run": ["Our DFT code strained the relaxed crystal, in PBEsol."], "in_general": "The cell is strained slightly along each independent direction, its atoms are relaxed, and the elastic constants are read from the stresses, in the ground state's own method and magnetic order. The moduli are Hill's means for a dense polycrystal at 0 K. They say how a perfect crystal gives at first, and nothing of when it yields or breaks. Our DFT code, VASP or ABINIT gives the forces and stresses, and our own scripts fit the constants to them. Outside our DFT code they also relax the atoms, and they correct VASP's stress for its cutoff."}, "notes": ["Our DFT code strained the relaxed crystal, in PBEsol."], "structure": {"cell": {"a": 3.043, "c": 17.577}, "sites": [["Ti", "2a", 0, 0, 0], ["Ti", "4f", "1/3", "2/3", 0.1348], ["Si", "2b", 0, 0, 0.25], ["C", "4f", "1/3", "2/3", 0.5722]], "relaxed_in": "PBEsol", "starting_structure": "a measured one from the Crystallography Open Database"}, "values": {"bulk_modulus_in_GPa": 197, "shear_modulus_in_GPa": 149, "Young's_modulus_in_GPa": 358}, "notes_on_the_results": {"notes": ["Elastic constants in GPa (atoms relaxed under strains of about 2%, x along a and y in the plane of a and b): C₁₁ = 387, C₁₂ = 95.3, C₁₃ = 110, C₃₃ = 371, C₄₄ = 164.", "A polycrystal, by Hill's mean: bulk modulus 197 GPa, shear modulus 149 GPa, Young's modulus 358 GPa, Poisson's ratio 0.20."]}, "run_times": {"this_calculation": ["Our DFT code, PBEsol relaxation in a fixed cell for the elastic constants, 4 runs (12 atoms, 1,936 k-points): from 11 s (4 steps) to 66 s (5 steps) on 16 vCPUs (AMD EPYC), summing to 2.0 min."]}}